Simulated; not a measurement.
{"material": "amorphous Y₀.₇Nb₀.₃O₁.₈ on In₂AsP", "family": "amorphous insulators on silicon, germanium and other cubic channels", "design": {"channel": "In2AsP", "host": "Y", "guest": "Nb", "share": 0.3, "nitrogen": 0}, "what": "one cell of amorphous Y₀.₇Nb₀.₃O₁.₈", "formula": "Nb11Y25O65", "method": "Quenched from the melt with the learned potential PET-MAD, which also gave the vibrations, and relaxed with its cell in r²SCAN (our DFT code). The gap with vibrations is from one snapshot, so its difference from the gap at rest is noisy. A gap is at Γ. It passes over one filled level for every 20 anions, and up to as many empty ones that are spread over fewer than ten atoms. The optical permittivity is from r²SCAN in VASP.", "check_against_measurements": {"summary": "This method failed its check, against internal photoemission from one group on 12 channels and photoemission from seven groups on silicon. Between channels, a change in the insulator's conduction edge over the channel's valence edge was 0.68 eV off (root mean square), where 0.5 was allowed and predicting no change gives 0.70. A change of insulator was 0.69 eV off for electrons, against 0.64, and 0.87 for holes, against 0.92. Without silica, both were about twice as far off as predicting no change. Against internal photoemission, the conduction edges of insulators other than silica lay 0.5 eV too low on silicon, on average, and 0.5 eV too high on germanium. Barriers for holes were 0.7 eV too high on average, and Al₂O₃'s and HfO₂'s on silicon 0.9 to 2.3 eV too high. Nine of the alloy channels weren't compared, SiGe among them. The channel's gap, which the barrier for electrons subtracts, is unchecked, as are the density, the permittivity and the bonds.", "properties": {}}, "caveats": ["By our own rule, a cell is partly crystallised if its cations' strongest Bragg peak is over half a perfect crystal's. Glassy ones have 0.15 to 0.4 of it, and some lie between.", "The hybrid's gaps of these glasses can miss those of real films by about 2 eV either way. Silica's is 9.9 eV against a measured 8.9 (Afanas'ev and Stesmans, 2000)."], "quench_ps": 13.8, "partly_crystallised": false, "density_g_cm3": 5.092, "optical_permittivity_zz": 4.227, "gap_ev": {"r2scan": 3.554, "hse06": 4.624, "dielectric_dependent_pbe0": 5.269, "dielectric_dependent_pbe0_with_vibrations": 5.176}, "cations": {"Nb": {"anions_around": 5.727, "median_bond_angstrom": 1.98}, "Y": {"anions_around": 6.84, "median_bond_angstrom": 2.308}}, "largest_force_left_ev_angstrom": 0.052, "structure_from_learned_potential": {"lattice_angstrom": [[11.204, 0.0, 0.0], [0.0, 11.204, 0.0], [0.0, 0.0, 11.204]], "sites_fractional": [["Nb", 0.5036, 0.1189, 0.6397], ["Y", 0.1867, 0.6021, 0.3073], ["Y", 0.4499, 0.3461, 0.9046], ["O", 0.5537, 0.747, 0.8195], ["Y", 0.9404, 0.0717, 0.2699], ["O", 0.9367, 0.2548, 0.2016], ["O", 0.0557, 0.821, 0.9855], ["Y", 0.4046, 0.3748, 0.5103], ["O", 0.2328, 0.9685, 0.5481], ["O", 0.3554, 0.2001, 0.6106], ["O", 0.3272, 0.9137, 0.3509], ["Nb", 0.6545, 0.6056, 0.1927], ["O", 0.0832, 0.5959, 0.8435], ["O", 0.6944, 0.7965, 0.5833], ["O", 0.6642, 0.4921, 0.0723], ["Y", 0.3261, 0.596, 0.0437], ["O", 0.5558, 0.3168, 0.2387], ["Y", 0.6788, 0.3842, 0.6681], ["Nb", 0.9391, 0.5703, 0.7264], ["Nb", 0.9319, 0.4859, 0.4555], ["O", 0.5802, 0.485, 0.8189], ["Y", 0.9555, 0.2201, 0.8523], ["O", 0.1444, 0.5309, 0.1128], ["O", 0.3953, 0.1673, 0.1222], ["O", 0.8574, 0.6299, 0.3834], ["O", 0.0215, 0.0736, 0.9869], ["O", 0.1495, 0.0344, 0.1988], ["Y", 0.2083, 0.1602, 0.034], ["Nb", 0.5438, 0.0764, 0.1078], ["O", 0.0771, 0.3135, 0.9914], ["Y", 0.9119, 0.1686, 0.5635], ["Y", 0.6518, 0.6408, 0.4871], ["Nb", 0.3104, 0.8202, 0.5043], ["O", 0.5776, 0.2699, 0.5397], ["O", 0.3112, 0.7618, 0.6705], ["O", 0.0386, 0.4608, 0.3268], ["Nb", 0.0484, 0.3727, 0.1474], ["Nb", 0.6834, 0.1495, 0.8643], ["O", 0.3008, 0.759, 0.9409], ["Y", 0.2258, 0.8804, 0.0964], ["O", 0.9757, 0.4101, 0.7668], ["O", 0.6372, 0.5196, 0.3275], ["Y", 0.0311, 0.8921, 0.554], ["O", 0.2937, 0.7212, 0.1984], ["O", 0.6417, 0.0371, 0.7303], ["O", 0.0467, 0.0843, 0.435], ["O", 0.6771, 0.7658, 0.31], ["Y", 0.7616, 0.8845, 0.7408], ["Y", 0.9795, 0.6228, 0.0176], ["O", 0.8612, 0.9771, 0.5984], ["O", 0.7933, 0.2247, 0.7199], ["O", 0.8411, 0.5867, 0.8617], ["O", 0.5573, 0.0049, 0.2687], ["O", 0.5503, 0.0347, 0.5031], ["Y", 0.7451, 0.3158, 0.1174], ["O", 0.5232, 0.6761, 0.1172], ["O", 0.0702, 0.2026, 0.6942], ["Y", 0.7179, 0.9326, 0.4524], ["Y", 0.6083, 0.1769, 0.3661], ["O", 0.1724, 0.741, 0.4552], ["O", 0.2591, 0.999, 0.9287], ["O", 0.8223, 0.8131, 0.9161], ["O", 0.8554, 0.3443, 0.4805], ["O", 0.3833, 0.2214, 0.3675], ["O", 0.7901, 0.2651, 0.9412], ["O", 0.5403, 0.5117, 0.579], ["O", 0.4551, 0.741, 0.4535], ["Y", 0.1802, 0.4081, 0.7745], ["O", 0.4024, 0.4187, 0.0822], ["Nb", 0.8779, 0.7585, 0.2665], ["Nb", 0.923, 0.9333, 0.9857], ["O", 0.3332, 0.5079, 0.8671], ["Y", 0.2255, 0.0843, 0.7334], ["O", 0.5813, 0.2242, 0.996], ["Y", 0.1542, 0.7788, 0.8045], ["O", 0.7913, 0.1115, 0.4029], ["O", 0.2788, 0.2521, 0.8616], ["O", 0.9101, 0.461, 0.1018], ["Y", 0.4405, 0.8956, 0.8882], ["O", 0.5592, 0.2395, 0.7696], ["O", 0.88, 0.9168, 0.1476], ["Y", 0.4727, 0.8259, 0.2601], ["O", 0.2033, 0.2918, 0.1984], ["O", 0.7997, 0.6805, 0.1256], ["O", 0.4334, 0.9282, 0.0912], ["O", 0.0258, 0.714, 0.217], ["O", 0.6023, 0.0092, 0.9569], ["O", 0.2981, 0.4683, 0.6349], ["O", 0.3389, 0.4613, 0.3296], ["Nb", 0.3862, 0.3301, 0.227], ["O", 0.9783, 0.7325, 0.6773], ["O", 0.8043, 0.5407, 0.6085], ["Y", 0.6647, 0.6296, 0.9185], ["O", 0.8308, 0.0398, 0.8707], ["O", 0.0418, 0.5179, 0.5698], ["O", 0.7003, 0.1331, 0.1681], ["Y", 0.2373, 0.0826, 0.3726], ["O", 0.4116, 0.0071, 0.7282], ["O", 0.903, 0.882, 0.376], ["Y", 0.4283, 0.6001, 0.7201], ["O", 0.0875, 0.9415, 0.7329]]}, "structure_after_r2scan": {"lattice_angstrom": [[10.94, -0.269, -0.089], [-0.269, 11.309, 0.207], [-0.089, 0.207, 11.304]], "sites_fractional": [["Nb", 0.4964, 0.1186, 0.646], ["Y", 0.195, 0.598, 0.305], ["Y", 0.4563, 0.3573, 0.9045], ["O", 0.5621, 0.7594, 0.8185], ["Y", 0.9286, 0.0715, 0.2681], ["O", 0.9319, 0.2558, 0.2072], ["O", 0.0553, 0.8214, 0.9793], ["Y", 0.4045, 0.3734, 0.5122], ["O", 0.2268, 0.9583, 0.5321], ["O", 0.3501, 0.2022, 0.6189], ["O", 0.3218, 0.907, 0.337], ["Nb", 0.6514, 0.6031, 0.1879], ["O", 0.0926, 0.5969, 0.8459], ["O", 0.6861, 0.79, 0.5799], ["O", 0.6591, 0.4922, 0.0703], ["Y", 0.3288, 0.5989, 0.0357], ["O", 0.5627, 0.3116, 0.2372], ["Y", 0.6857, 0.3833, 0.6711], ["Nb", 0.9461, 0.572, 0.7285], ["Nb", 0.9388, 0.4859, 0.4604], ["O", 0.5909, 0.492, 0.8139], ["Y", 0.9527, 0.2221, 0.8499], ["O", 0.1469, 0.5305, 0.1149], ["O", 0.3924, 0.1583, 0.1445], ["O", 0.8645, 0.6266, 0.3799], ["O", 0.0328, 0.0713, 0.9645], ["O", 0.1386, 0.0308, 0.1933], ["Y", 0.209, 0.1629, 0.0394], ["Nb", 0.5436, 0.0757, 0.1219], ["O", 0.0733, 0.3118, 0.9994], ["Y", 0.9091, 0.1674, 0.5614], ["Y", 0.6651, 0.6345, 0.481], ["Nb", 0.3048, 0.8153, 0.4958], ["O", 0.5772, 0.2671, 0.546], ["O", 0.3105, 0.7561, 0.6619], ["O", 0.0415, 0.4572, 0.3325], ["Nb", 0.0502, 0.3708, 0.149], ["Nb", 0.677, 0.1507, 0.8739], ["O", 0.3031, 0.7681, 0.9415], ["Y", 0.2257, 0.8812, 0.0985], ["O", 0.9705, 0.4115, 0.7733], ["O", 0.6238, 0.5201, 0.3243], ["Y", 0.0239, 0.8983, 0.5539], ["O", 0.3001, 0.7166, 0.1909], ["O", 0.6162, 0.031, 0.752], ["O", 0.0423, 0.086, 0.4326], ["O", 0.6813, 0.7591, 0.3011], ["Y", 0.7372, 0.8875, 0.739], ["Y", 0.9853, 0.6231, 0.0189], ["O", 0.8504, 0.9773, 0.5985], ["O", 0.7876, 0.2183, 0.7202], ["O", 0.8483, 0.5927, 0.8605], ["O", 0.5625, 0.9994, 0.2839], ["O", 0.548, 0.0341, 0.5174], ["Y", 0.7444, 0.3179, 0.116], ["O", 0.5239, 0.6767, 0.1069], ["O", 0.0671, 0.2119, 0.6925], ["Y", 0.7061, 0.9291, 0.4456], ["Y", 0.6045, 0.1795, 0.3776], ["O", 0.1691, 0.7268, 0.4471], ["O", 0.2715, 0.0101, 0.9407], ["O", 0.8175, 0.8148, 0.9057], ["O", 0.8486, 0.3472, 0.4872], ["O", 0.3853, 0.2211, 0.3748], ["O", 0.7893, 0.2674, 0.9415], ["O", 0.5482, 0.5074, 0.5763], ["O", 0.4519, 0.7393, 0.4492], ["Y", 0.1822, 0.4142, 0.7687], ["O", 0.3943, 0.4135, 0.0809], ["Nb", 0.8823, 0.7604, 0.2617], ["Nb", 0.9241, 0.933, 0.9768], ["O", 0.3436, 0.5177, 0.8612], ["Y", 0.2188, 0.0958, 0.7486], ["O", 0.5741, 0.2239, 0.0021], ["Y", 0.1611, 0.7827, 0.7977], ["O", 0.7862, 0.1098, 0.4046], ["O", 0.2758, 0.2621, 0.8649], ["O", 0.9102, 0.4593, 0.1024], ["Y", 0.4477, 0.9057, 0.8903], ["O", 0.5548, 0.2403, 0.7756], ["O", 0.8832, 0.915, 0.1385], ["Y", 0.4726, 0.8161, 0.2589], ["O", 0.202, 0.2862, 0.2054], ["O", 0.8051, 0.6794, 0.1215], ["O", 0.4398, 0.9269, 0.0976], ["O", 0.0335, 0.7211, 0.2141], ["O", 0.6075, 0.0142, 0.9745], ["O", 0.3053, 0.47, 0.6321], ["O", 0.3453, 0.4565, 0.3279], ["Nb", 0.3884, 0.3291, 0.23], ["O", 0.9963, 0.7285, 0.6689], ["O", 0.8119, 0.5436, 0.6061], ["Y", 0.6724, 0.6379, 0.9184], ["O", 0.8233, 0.043, 0.8739], ["O", 0.0506, 0.5112, 0.5783], ["O", 0.7086, 0.1298, 0.1699], ["Y", 0.235, 0.0758, 0.3624], ["O", 0.39, 0.0026, 0.7261], ["O", 0.8971, 0.8816, 0.3723], ["Y", 0.4395, 0.6063, 0.7076], ["O", 0.0873, 0.9449, 0.7312]]}, "run_times": ["r²SCAN and HSE06 on the channel's crystal in our DFT code (8 atoms): 118 s on 16 vCPUs (AMD EPYC).", "melt, quench and vibrations of the glass with PET-MAD, 6 runs (101 atoms): 1,978 to 2,831 s each on 4 vCPUs (AMD EPYC).", "r²SCAN relaxation of the glass in our DFT code, 6 runs (101 atoms): 98 to 548 s each on 16 vCPUs (AMD EPYC, Intel Xeon).", "levels of the glass in our DFT code, once with HSE06 and twice with dielectric-dependent PBE0, 6 runs (101 atoms): 215 to 420 s each on 16 vCPUs (AMD EPYC, Intel Xeon).", "melt and quench of the insulator on the channel with PET-MAD, 10 runs (240 atoms): 745 to 1,573 s each on 16 vCPUs (AMD EPYC, Intel Xeon).", "r²SCAN relaxation of the stack in our DFT code, 10 runs (240 atoms): 264 to 1,631 s each on 16 vCPUs (AMD EPYC, Intel Xeon)."]}